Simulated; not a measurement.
{"formula": "Mn2PtO6", "space_group": "P321", "property": "electric field gradients and quadrupole couplings", "method": {"name": "r²SCAN+U (U = 1.7 eV on Mn)", "program": "dft", "known_error": "In our tests on 74 crystals, none a known magnet or with a U, 83 quadrupole couplings lay typically 10% from the measured ones, but small ones can be far off, and in four salts with nearly degenerate d orbitals Fe's Mössbauer splittings were mostly 1.6 to 3 times too large."}, "notes": ["The gradients are for atoms at rest. Vzz is the tensor's principal value of largest size. A coupling is the size of eQVzz/h, for the isotope's tabulated quadrupole moment Q (Stone, IAEA, INDC(NDS)-0833, 2021). A site's number counts its element's sites in the structure's order.", "Spin–orbit coupling is left out, which can move the gradients at and beside Pt. In our tests it moved some heavy elements' by next to nothing, and Bi's in Bi₂Se₃ by over half.", "The gradients are those of the magnetic state, whose order, uneven filling of the orbitals or slight distortion can give a site a gradient or an asymmetry that the structure's symmetry forbids. Where it makes a site's atoms differ, the largest is given. An NQR line leaves out the hyperfine field of that order, which would split it.", "The remaining notes are on the crystal's structure and ground state.", "In our tests on oxides, the gap in r²SCAN with a U missed measured ones by 0.5 eV on average, and was about as often too wide as too narrow.", "r²SCAN+U can choose the wrong magnetic order, or give one to a crystal that really has none."], "caution": "Some of these results are doubtful; see the notes after them.", "structure": {"cell": {"a": 8.405, "c": 4.26}, "sites": [["Mn", "3e", 0.3487, 0, 0], ["Mn", "3f", 0.6822, 0, 0.5], ["Pt", "1a", 0, 0, 0], ["Pt", "2d", "1/3", "2/3", 0.492], ["O", "6g", 0.1064, 0.231, 0.2404], ["O", "6g", 0.1029, 0.5662, 0.2469], ["O", "6g", 0.2198, 0.7836, 0.738]], "relaxed_in": "r²SCAN+U (U = 1.7 eV on Mn)", "starting_structure": "a calculated one from the Alexandria database"}, "values": {"sites": {"Mn1": {"Vzz_1e21_V_per_m2": 0.84, "asymmetry": 0.87, "Vzz_axis": "at 54° to its shortest bond (to O)", "isotope": "55Mn", "quadrupole_coupling_size_MHz": 6.72, "highest_NQR_line_MHz": 1.81}, "Mn2": {"Vzz_1e21_V_per_m2": -0.62, "asymmetry": 0.29, "Vzz_axis": "at 82° to its shortest bond (to O)", "isotope": "55Mn", "quadrupole_coupling_size_MHz": 4.98, "highest_NQR_line_MHz": 1.47}, "Pt1": {"Vzz_1e21_V_per_m2": null}, "Pt2": {"Vzz_1e21_V_per_m2": null}, "O1": {"Vzz_1e21_V_per_m2": -13.9, "asymmetry": 0.27, "isotope": "17O", "quadrupole_coupling_size_MHz": 8.62, "highest_NQR_line_MHz": 2.55}, "O2": {"Vzz_1e21_V_per_m2": -13.8, "asymmetry": 0.37, "isotope": "17O", "quadrupole_coupling_size_MHz": 8.54, "highest_NQR_line_MHz": 2.5}, "O3": {"Vzz_1e21_V_per_m2": -14.1, "asymmetry": 0.36, "isotope": "17O", "quadrupole_coupling_size_MHz": 8.74, "highest_NQR_line_MHz": 2.56}}}, "ground_state": {"method": "r²SCAN+U", "program": "dft", "energy_above_hull_meV_per_atom": 69, "magnetic_order": "ferrimagnetic"}, "notes_on_the_results": {"notes": ["In 10²¹ V/m², Vzz comes out as −1.57 (asymmetry 0.00) at Pt1 and −2.19 (asymmetry 0.00) at Pt2. That isn't given as a value, since it's what is left of large parts that cancel, on which our codes have disagreed.", "By Löwdin's projections, Mn1's d orbitals hold 4.95 electrons, and dxy + dx²−y² − (dxz + dyz)/2 − dz² is +0.01, with z along the axis of Vzz; Mn2's d orbitals hold 4.97 electrons, and dxy + dx²−y² − (dxz + dyz)/2 − dz² is −0.01, with z along the axis of Vzz. These counts move charge from anions to cations, so they compare only between sites with like neighbours, and to about 0.03 electron. A positive imbalance makes Vzz more positive, but uneven p orbitals, which aren't counted, often outweigh it.", "Where the asymmetry is near 1, Vzz's sign and axis say little.", "The remaining notes are on the crystal's structure and ground state.", "Its opposed Mn moments are equal, as in an antiferromagnet, and it counts as ferrimagnetic only because no symmetry relates their sites."]}, "run_times": {"this_property": ["r²SCAN+U single point with electric field gradients (27 atoms, 360 k-points, spin-polarised): 72 s on 16 vCPUs (AMD EPYC).", "r²SCAN+U single point (27 atoms, 360 k-points, spin-polarised): 98 s on 16 vCPUs (AMD EPYC).", "Together these used 45 vCPU-minutes."]}}